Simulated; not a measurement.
{"property": "segregation of a dopant, solute or vacancy to a planar fault", "host": "Ag", "host_structure": "fcc", "fault": "coherent twin boundary on (1 1 1)", "guest": "P on a site of Ag", "series": ["Guests on sites of Ag at the coherent twin boundary on (1 1 1) in fcc Ag"], "definition": "A segregation energy is that of the cell with the guest at a site, less that with it at the reference, 7.1 Å from the fault's middle. A negative one means that the fault binds the guest.", "method": "r²SCAN in VASP 6.6.1, with plane waves and PAW, in a fixed periodic cell of 168 sites, in which the faults lie 17 Å apart and the guest 10.1 Å from its images. The learned potential PET-MAD, which knows no charge, relaxed 12 starts, with the guest or its neighbours pushed off each site. r²SCAN relaxed every atom, from each ideal site, with no shake to break a start's symmetry. It took the PAW files Ag and P, and our own optimiser moved the atoms. Any Bader charges are critic2's, on VASP's grid, and any moments are within the PAW spheres. The plane waves had a cutoff of 350 eV, with Gaussian smearing of 0.2 eV, and energies are taken to zero width. It was relaxed on 4×4×1 k-points, and its energy is on 6×6×2. Each final structure was run with and without spin, on the coarser mesh, and the lower state kept. PBEsol and RPBE repeated the main sites as single points on r²SCAN's structures, at 350 and 350 eV. The structures were scaled by 0.987 for PBEsol and 1.026 for RPBE, which brings the pure host to that functional's own volume. There is no spin–orbit coupling, and no vibration or temperature. Neighbours are listed out to 3.54 Å, or to 1.22 times the nearest one's distance if that is more. The clean fault's and the perfect crystal's values are from smaller cells, with their own meshes and cutoffs.", "known_errors": "No segregation energy has been checked directly. The changes that they imply in an intrinsic fault's energy missed their check against four measured alloys of Cu and Ag, with 5 to 10% of solute: all fell, as measured, but the median error was 75% (8 mJ/m²), and the three of Cu fell too far. Wider or longer cells, or denser k-meshes, moved the energies of ten substitutional solutes in nonmagnetic elemental metals by 0.005 eV (5%) on average, and at most by 0.02. Larger cells weren't tried in compounds. A search with three times the starts and no symmetry changed one of 13 cases drawn at random, none of them an interstitial, by over 0.01 eV. That was Ni in TiN, by 0.06, which can leave its site in several directions. A metal's expansion is an estimate, corrected by the finer mesh's stress and a guessed stiffness, and can differ by 0.05 Å from its relaxed structure's. Any checks and tests that are quoted were made in another program, our DFT code, on like cells. On six nonmagnetic solutes in metals, the two programs' segregation energies differed on average by 0.005 eV (6%) in r²SCAN, and 0.006 (9%) in PBEsol and RPBE.", "segregation_energy_on_the_site_nearest_the_fault's_middle_eV": {"r2SCAN": -0.024, "PBEsol": -0.04, "RPBE": -0.015}, "agreement": "The methods agree on the sign. They span 0.025, or 95% of their mean size.", "sites": [{"height_ang": 0.0, "segregation_energy_eV": {"r2SCAN": -0.024, "PBEsol": -0.04, "RPBE": -0.015}, "r2SCAN": {"without_the_guest": {"stacking": "hexagonal", "neighbours_ang": "6 Ag at 2.904, 6 Ag at 2.909"}, "neighbours_ang": "6 Ag at 2.889, 6 Ag at 2.897", "move_off_the_site_ang": 0.0, "bader_charge_e": -0.5, "segregation_on_the_coarser_mesh_eV": -0.016}}, {"height_ang": -2.38, "segregation_energy_eV": {"r2SCAN": -0.015, "PBEsol": -0.029, "RPBE": -0.007}, "r2SCAN": {"without_the_guest": {"stacking": "cubic", "neighbours_ang": "9 Ag at 2.904, 3 Ag at 2.909"}, "neighbours_ang": "12 Ag at 2.893", "move_off_the_site_ang": 0.0, "bader_charge_e": -0.5, "segregation_on_the_coarser_mesh_eV": -0.007}}, {"height_ang": -4.75, "segregation_energy_eV": {"r2SCAN": -0.001}, "r2SCAN": {"without_the_guest": {"stacking": "cubic", "neighbours_ang": "12 Ag at 2.905"}, "neighbours_ang": "6 Ag at 2.892, 6 Ag at 2.896", "move_off_the_site_ang": 0.0, "bader_charge_e": -0.5, "segregation_on_the_coarser_mesh_eV": 0.003}}, {"height_ang": -7.12, "role": "the reference", "stands_at_eV": 0.0, "r2SCAN": {"without_the_guest": {"stacking": "cubic", "neighbours_ang": "12 Ag at 2.905"}, "neighbours_ang": "12 Ag at 2.894", "move_off_the_site_ang": 0.0, "bader_charge_e": -0.5}}], "clean_fault_r2SCAN": {"energy_mJ_per_m2": 9.3, "expansion_along_the_normal_ang": 0.01, "volume_for_each_site_ang3": 17.33}, "perfect_crystal_r2SCAN": {"space_group": "Fm-3m (225)", "unstrained_cell_to_which_the_indices_refer": {"a_ang": 4.106, "b_ang": 4.106, "c_ang": 4.106, "alpha": 90.0, "beta": 90.0, "gamma": 90.0}, "bulk_modulus_at_fixed_shape_and_sites_GPa": 103}, "structures_r2SCAN": {"about": "The atoms are those nearest the guest, in Å from it, with z along the fault's normal.", "cell_ang": [[8.711, -5.029, 0.0], [0.0, 10.058, 0.0], [0.0, 0.0, 33.229]], "at_a_height_of_0.0_ang": ["P 0.000 0.000 0.000", "Ag 1.444 0.834 -2.359", "Ag 1.444 0.834 2.359", "Ag 0.000 -1.667 -2.359", "Ag 0.000 -1.667 2.359", "Ag -1.444 0.834 -2.359", "Ag -1.444 0.834 2.359", "Ag 1.447 2.510 0.000", "Ag 2.897 -0.001 0.000", "Ag -1.450 -2.508 0.000", "Ag 1.450 -2.508 0.000", "Ag -2.897 -0.001 0.000", "Ag -1.447 2.510 0.000", "Ag -2.918 -1.684 -2.382", "Ag -2.918 -1.684 2.382", "Ag 2.918 -1.684 -2.382", "Ag 2.918 -1.684 2.382", "Ag 0.000 3.369 -2.382", "Ag 0.000 3.369 2.382", "Ag 2.896 3.350 -2.375", "Ag 2.896 3.350 2.375", "Ag 4.349 0.833 -2.375", "Ag 4.349 0.833 2.375", "Ag -1.453 -4.183 -2.375", "Ag -1.453 -4.183 2.375", "Ag 1.453 -4.183 -2.375", "Ag 1.453 -4.183 2.375", "Ag -4.349 0.833 -2.375", "Ag -4.349 0.833 2.375", "Ag -2.896 3.350 -2.375"], "at_the_reference": ["P 0.000 0.000 0.000", "Ag 1.445 0.835 -2.363", "Ag -1.445 -0.835 2.363", "Ag 1.445 -0.835 2.363", "Ag 0.000 -1.669 -2.363", "Ag 0.000 1.669 2.363", "Ag -1.445 0.835 -2.363", "Ag 1.448 2.507 0.000", "Ag 2.895 0.000 0.000", "Ag -1.448 -2.508 0.000", "Ag 1.448 -2.508 0.000", "Ag -2.895 0.000 0.000", "Ag -1.448 2.507 0.000", "Ag -2.916 -1.683 -2.382", "Ag 2.916 -1.683 -2.382", "Ag 0.000 3.367 -2.382", "Ag 2.916 1.684 2.382", "Ag 0.000 -3.367 2.382", "Ag -2.916 1.684 2.382", "Ag -4.349 -0.833 2.370", "Ag 2.896 3.350 -2.370", "Ag -2.896 -3.350 2.370", "Ag 4.349 0.833 -2.370", "Ag -1.453 -4.183 -2.370", "Ag 2.896 -3.350 2.370", "Ag 1.453 -4.183 -2.370", "Ag 4.349 -0.833 2.370", "Ag -4.349 0.833 -2.370", "Ag -1.453 4.183 2.370", "Ag -2.896 3.350 -2.370"]}, "run_times": ["r²SCAN relaxation of the perfect crystal, in VASP (1 atoms): 360 s on 16 vCPUs (AMD EPYC).", "r²SCAN relaxation of a fault, with single points of it and of the perfect crystal, in VASP (14 atoms): 1,988 s on 32 vCPUs (AMD EPYC).", "a search of a guest's sites and forms on the learned potential PET-MAD (168 atoms): 46 s on 16 vCPUs (AMD EPYC).", "r²SCAN runs of the wide cell without a guest, in VASP, 2 runs (168 atoms): 4,394 to 20,328 s each on 32 vCPUs (AMD EPYC, Intel Xeon).", "r²SCAN relaxation and single point of a guest at one site, in VASP, 4 runs (168 atoms): 7,840 to 18,392 s each on 32 vCPUs (AMD EPYC, Intel Xeon).", "PBEsol search for the perfect crystal's volume, in VASP (1 atoms): 79 s on 16 vCPUs (AMD EPYC).", "PBEsol single points on r²SCAN's structures, in VASP, 3 runs (168 atoms): 5,213 to 7,591 s each on 32 vCPUs (AMD EPYC, Intel Xeon).", "RPBE search for the perfect crystal's volume, in VASP (1 atoms): 108 s on 16 vCPUs (AMD EPYC).", "RPBE single points on r²SCAN's structures, in VASP, 3 runs (168 atoms): 7,184 to 9,030 s each on 32 vCPUs (AMD EPYC, Intel Xeon)."]}